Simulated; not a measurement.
{"formula": "KBiHgS3", "space_group": "P2_1/m", "property": "effective masses", "method": {"name": "r²SCAN+rVV10 without spin–orbit coupling or phonons, as the bare bands' conductivity masses, averaged over each edge's carriers at 300 K", "program": "The DFT code and BoltzTraP2 26.3.1", "known_error": "Without spin–orbit coupling, masses in compounds of Tl, Pb, Bi, Po or At can be far off, and in our tests on two lead chalcogenides were about four times the measured ones or more."}, "notes": ["A carrier's mass is the harmonic mean over directions.", "The distance to the next band is the least at one k-point, among the states within 0.1 eV of the edge.", "Spin–orbit coupling on its heavy atoms can change the masses markedly.", "Coordinates of k are in the reciprocal axes of the conventional cell.", "The remaining notes are on the crystal's structure and ground state.", "Without spin–orbit coupling, the gap in r²SCAN+rVV10 of a compound of Pb, Bi or Po can be far wider than the real one, as it is in PbTe and Bi₂Te₃.", "With spin–orbit coupling a gap in r²SCAN+rVV10 is usually too narrow, so it needn't be nearer the real one than the gap without."], "structure": {"cell": {"a": 8.693, "b": 4.138, "c": 9.576, "beta": 100.64}, "sites": [["K", "2e", 0.174, 0.25, 0.2254], ["Bi", "2e", 0.6556, 0.25, 0.133], ["Hg", "2e", 0.116, 0.25, 0.6087], ["S", "2e", 0.1275, 0.25, 0.8761], ["S", "2e", 0.5753, 0.25, 0.8607], ["S", "2e", 0.7898, 0.25, 0.5022]], "relaxed_in": "r²SCAN+rVV10", "starting_structure": "a calculated one from the Alexandria database"}, "values": {"electron_mass_mₑ": 0.51, "electron_masses_by_direction_mₑ": {"along b": 0.21, "at 9° from the normal to the bc plane": 1.3, "at 9° from c": 4.3}, "electron_density_of_states_mass_mₑ": 1.1, "effective_density_of_conduction_states_at_300_K_per_cm3": 3e+19, "conduction_bottom_at": "zone-boundary point k = (0.5, 0, −0.5)", "distance_to_the_next_conduction_band_eV": 0.24, "hole_mass_mₑ": 1.3, "hole_masses_by_direction_mₑ": {"along b": 0.46, "at 12° from the normal to the bc plane": 8.6, "at 12° from c": 28}, "hole_density_of_states_mass_mₑ": 4.8, "effective_density_of_valence_states_at_300_K_per_cm3": 2.6e+20, "valence_top_at": "zone-boundary point k = (0, 0, 0.5)", "distance_to_the_next_valence_band_eV": 0.0}, "ground_state": {"method": "r²SCAN+rVV10", "program": "dft", "energy_above_hull_meV_per_atom": 67, "magnetic_order": "none"}, "run_times": {"this_property": ["r²SCAN+rVV10 single point with band energies, 6 runs (12 atoms, 30 k-points): from 5 s (bands at 48 k-points) to 21 s (bands at 273 k-points) on 16 vCPUs, summing to 1.7 min.", "BoltzTraP2, band interpolation and Boltzmann transport (12 atoms, 7 bands, 798 irreducible k-points): 20 s on 4 vCPUs (AMD EPYC).", "Together these used 28 vCPU-minutes."]}}